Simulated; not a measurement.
{"material": "amorphous SiO₂/largely crystalline HfO₂ with an oxide layer of 75% Ca and 25% Sr", "family": "dipole layers between amorphous silica and largely crystalline hafnia", "design": {"dopant": "Sr", "codopant": "Ca", "share": 75}, "added_cations_1e14_per_cm2": {"Ca": 5.44, "Sr": 1.81}, "method": "Learned potentials made this structure. NEP89 quenched the two films, and PET-MAD relaxed them, and then, with every mass set to 25 u, melted the middle of the stack at 5000 K, held it at 3200 K for 4.5 ps, cooled it to 1400 K in 9 ps and then to 100 K, and relaxed it. r²SCAN at 500 eV (PAW, Γ point, dipole correction) then relaxed it for up to 12 steps, towards 0.12 eV/Å. Atoms tagged 0 stayed where the potentials put them, and those tagged 2 moved as one body. The undoped stacks' and crystalline oxides' values were calculated beforehand in the DFT code, with the same PAW files. A threshold shift is the vacuum step of a blank, which is the same stack with a layer of HfO₂, less this stack's.", "check_against_measurements": "This method missed its check: for six elements, differences between mean shifts were 0.32 V off, where 0.25 was allowed and predicting no change gives 0.44. That supports a large change's direction, and not its size. The other quantities are unchecked. No measured shift was compared for Ca. Measured with Sr alone, in other stacks: the most negative of five caps of unknown dose (Kirsch et al., Applied Physics Letters, 2008), whose shifts were 0.25 to 0.6 V in size (Sivasubramani et al., VLSI Symposium 2007).", "limits": "There is no silicon channel, gate metal or fixed charge, and the layer was put at the interface by hand. The potentials have no explicit long-range electrostatics. PET-MAD's energies favour large dipoles more than r²SCAN's do, so it probably exaggerates differences between layers. The slab's free faces can set its gap. The melt's height is fixed by an assumed volume for each oxide, which the added thickness mostly repeats.", "note": "This is one small glass. Its step scatters from glass to glass by 0.6 to 1.2 V, depending on the layer, so only the mean of many is a prediction. A state's shares are as the DFT code divides it among the atoms, and another division would give other shares.", "zero_of_the_shifts": "The blank only adds HfO₂ to HfO₂, which should shift nothing, yet its vacuum step lies 0.26 ± 0.05 V from that of the stack with no layer, for an unknown cause. So the zero of these shifts is unsure by about that much, and those from the blank were mostly more negative than the measured ones.", "threshold_shift_of_all_cells_V": {"mean": -0.994, "standard_error": 0.088, "cells": 128, "mean_from_the_stack_with_no_layer": -0.729}, "r2SCAN": {"vacuum_step_hafnia_less_silica_eV": -1.356, "slab_gap_eV": 3.518, "highest_filled_state_shares": {"O": 0.95, "Si": 0.03, "Hf": 0.0, "Sr": 0.0, "Ca": 0.02}, "lowest_empty_state_shares": {"O": 0.43, "Si": 0.0, "Hf": 0.57, "Sr": 0.0, "Ca": 0.0}, "threshold_shift_V": -0.214, "largest_force_left_eV_per_angstrom": 0.113, "dopants": {"Ca": {"effective_coordination_number": 4.75, "oxygen_bond_angstrom": 2.307, "share_of_its_oxygens_on_Si": 0.62, "share_of_its_oxygens_on_Hf": 0.46}, "Sr": {"effective_coordination_number": 5.77, "oxygen_bond_angstrom": 2.583, "share_of_its_oxygens_on_Si": 0.45, "share_of_its_oxygens_on_Hf": 0.55}}, "Si_O_Si_bridges": 42, "oxygens_on_one_Si": 12, "O_O_bonds": 0}, "structure_from_the_learned_potentials": {"cell_angstrom": [10.5, 10.5, 29.0], "elements": "O Si Si O O Si Si O O Si O O O O O O Si Si O O O O O Si O O O O O Si O O Si Si Si O O O O O Si O Si O O Si O Si O O O O O O Si Si Si O Si O Si O O O O O Si Si Si O O O O O O O Hf O O Hf Hf O Hf O Hf O O Hf O O O Hf O O Hf O Hf O O Hf O O O O Hf O O O Hf Hf O O O Hf O Hf O Hf O O O Hf O Hf O Hf O O O Hf O O Hf O O Hf O Hf O O O Hf O O O O Sr O O Ca Ca O Ca Sr O Ca Ca Ca O O", "tags": "0111011010010010000011001111000001011000110100110100011000110100110110001221211212112121121222211112112222122112222121112112211212111221221121221111111111111111", "positions_angstrom": [[3.617, 1.126, 7.623], [9.439, 9.398, 15.415], [7.73, 0.881, 12.202], [8.882, 1.758, 12.921], [2.63, 7.328, 5.796], [7.14, 5.836, 11.859], [1.522, 1.195, 11.04], [6.095, 4.151, 6.033], [7.726, 6.92, 12.967], [1.507, 3.139, 6.419], [9.418, 0.23, 6.25], [1.931, 8.149, 10.274], [2.141, 4.634, 6.18], [0.182, 6.115, 6.242], [6.009, 3.075, 10.453], [10.441, 2.784, 6.087], [6.279, 2.517, 6.223], [1.749, 6.162, 6.572], [7.219, 9.412, 7.102], [8.988, 1.961, 8.173], [2.083, 10.321, 11.702], [7.408, 9.942, 12.785], [2.459, 2.173, 5.522], [8.832, 9.543, 7.203], [6.771, 4.438, 12.591], [4.272, 8.652, 11.174], [9.814, 7.41, 11.427], [2.428, 8.034, 12.998], [9.32, 8.074, 6.806], [2.61, 7.685, 8.892], [4.846, 8.746, 6.563], [6.202, 2.205, 7.822], [6.778, 5.261, 7.024], [9.385, 7.21, 12.999], [9.443, 6.507, 7.178], [0.212, 1.072, 10.094], [6.37, 1.792, 12.609], [1.699, 2.822, 8.014], [9.465, 6.393, 8.81], [7.808, 2.2, 5.772], [0.519, 4.957, 14.582], [5.892, 6.547, 11.107], [3.26, 8.761, 6.339], [0.427, 5.041, 10.729], [5.09, 1.649, 5.507], [9.194, 1.832, 6.548], [2.776, 1.765, 10.141], [2.647, 8.773, 11.627], [9.324, 9.931, 8.701], [8.373, 5.373, 10.908], [3.969, 6.852, 9.205], [2.619, 8.9, 7.817], [6.53, 4.688, 8.523], [9.709, 8.376, 14.07], [5.766, 3.191, 12.071], [3.077, 2.262, 8.65], [6.088, 8.315, 7.469], [6.265, 6.781, 6.979], [9.793, 6.101, 10.382], [1.216, 2.308, 12.153], [3.602, 1.123, 5.992], [4.33, 3.57, 12.596], [8.343, 5.433, 6.679], [1.749, 6.509, 8.18], [8.102, 0.973, 10.561], [10.037, 5.791, 13.474], [5.746, 3.326, 8.9], [9.248, 0.884, 9.419], [5.059, 7.61, 10.199], [5.972, 8.356, 9.102], [3.092, 10.142, 5.489], [4.138, 3.494, 8.75], [2.303, 10.062, 16.05], [0.318, 7.853, 21.487], [0.367, 9.604, 23.442], [9.867, 9.316, 19.107], [1.733, 9.602, 21.967], [9.888, 0.401, 15.138], [5.496, 2.302, 16.161], [6.982, 2.596, 21.986], [8.524, 7.83, 19.535], [5.57, 0.85, 21.497], [6.156, 2.632, 18.132], [2.101, 2.773, 19.873], [9.573, 4.347, 23.078], [10.128, 3.602, 14.815], [8.425, 9.6, 23.507], [8.764, 4.477, 19.407], [9.688, 6.294, 19.168], [8.093, 4.346, 21.699], [4.694, 2.556, 19.649], [6.982, 6.097, 21.985], [3.168, 9.6, 23.502], [8.427, 6.1, 23.507], [1.732, 2.602, 21.964], [2.195, 7.951, 17.897], [3.33, 7.81, 19.511], [5.527, 6.315, 16.023], [7.312, 6.034, 19.913], [6.985, 9.598, 21.981], [2.477, 2.308, 16.064], [0.078, 1.055, 18.23], [5.612, 2.596, 23.458], [5.566, 4.345, 21.499], [1.731, 6.102, 21.967], [2.848, 7.853, 21.683], [2.21, 9.649, 19.905], [8.096, 7.848, 21.694], [9.572, 7.849, 23.077], [3.62, 4.417, 19.466], [7.22, 7.818, 17.988], [5.567, 7.841, 21.499], [8.426, 2.596, 23.511], [9.574, 0.849, 23.076], [5.612, 6.094, 23.458], [1.182, 9.753, 17.874], [0.316, 4.351, 21.486], [3.977, 0.567, 19.733], [7.758, 0.892, 17.71], [5.026, 4.255, 17.913], [0.369, 2.602, 23.443], [3.88, 0.812, 16.444], [5.247, 0.766, 18.1], [4.315, 4.35, 23.079], [5.611, 9.598, 23.448], [1.421, 2.645, 17.992], [2.512, 4.362, 17.822], [2.85, 0.85, 21.681], [7.757, 2.55, 19.791], [4.315, 7.849, 23.079], [2.23, 6.043, 19.94], [7.442, 9.729, 19.828], [8.898, 0.68, 19.367], [2.846, 4.354, 21.683], [0.368, 6.1, 23.444], [6.528, 9.692, 17.511], [0.321, 0.856, 21.485], [4.316, 0.849, 23.078], [2.73, 0.861, 18.163], [10.299, 3.784, 18.351], [8.098, 0.848, 21.691], [6.155, 5.98, 17.786], [3.169, 2.601, 23.494], [3.169, 6.103, 23.499], [7.544, 4.338, 17.8], [5.225, 9.767, 15.991], [3.964, 4.295, 15.45], [7.861, 9.33, 15.834], [4.731, 9.242, 19.192], [6.387, 8.653, 14.226], [9.686, 3.654, 12.202], [4.62, 6.333, 19.096], [2.421, 4.273, 11.723], [8.113, 2.057, 15.223], [10.45, 8.764, 16.524], [1.777, 8.034, 15.117], [0.951, 5.983, 17.935], [0.993, 1.762, 14.38], [1.884, 4.5, 13.848], [0.898, 5.994, 15.737]]}, "structure_after_r2SCAN": {"cell_angstrom": [10.5, 10.5, 29.0], "elements": "O Si Si O O Si Si O O Si O O O O O O Si Si O O O O O Si O O O O O Si O O Si Si Si O O O O O Si O Si O O Si O Si O O O O O O Si Si Si O Si O Si O O O O O Si Si Si O O O O O O O Hf O O Hf Hf O Hf O Hf O O Hf O O O Hf O O Hf O Hf O O Hf O O O O Hf O O O Hf Hf O O O Hf O Hf O Hf O O O Hf O Hf O Hf O O O Hf O O Hf O O Hf O Hf O O O Hf O O O O Sr O O Ca Ca O Ca Sr O Ca Ca Ca O O", "tags": "0111011010010010000011001111000001011000110100110100011000110100110110001221211212112121121222211112112222122112222121112112211212111221221121221111111111111111", "positions_angstrom": [[3.617, 1.126, 7.623], [9.422, 9.35, 15.204], [7.7, 0.79, 12.106], [8.881, 1.662, 12.779], [2.63, 7.328, 5.796], [7.135, 5.758, 11.807], [1.524, 1.174, 11.011], [6.095, 4.151, 6.033], [7.725, 6.862, 12.874], [1.507, 3.139, 6.419], [9.418, 0.23, 6.25], [1.938, 8.167, 10.263], [2.141, 4.634, 6.18], [0.182, 6.115, 6.242], [6.025, 3.039, 10.435], [10.441, 2.784, 6.087], [6.279, 2.517, 6.223], [1.749, 6.162, 6.572], [7.219, 9.412, 7.102], [8.988, 1.961, 8.173], [2.086, 10.314, 11.705], [7.374, 9.828, 12.607], [2.459, 2.173, 5.522], [8.832, 9.543, 7.203], [6.73, 4.388, 12.571], [4.3, 8.657, 11.146], [9.822, 7.342, 11.328], [2.506, 8.006, 12.944], [9.32, 8.074, 6.806], [2.61, 7.685, 8.892], [4.846, 8.746, 6.563], [6.202, 2.205, 7.822], [6.778, 5.261, 7.024], [9.375, 7.144, 12.881], [9.443, 6.507, 7.178], [0.188, 1.076, 10.104], [6.367, 1.717, 12.569], [1.699, 2.822, 8.014], [9.465, 6.393, 8.81], [7.808, 2.2, 5.772], [0.598, 4.95, 14.348], [5.881, 6.487, 11.064], [3.26, 8.761, 6.339], [0.425, 4.944, 10.623], [5.09, 1.649, 5.507], [9.194, 1.832, 6.548], [2.784, 1.728, 10.12], [2.683, 8.776, 11.597], [9.324, 9.931, 8.701], [8.362, 5.283, 10.858], [3.969, 6.852, 9.205], [2.619, 8.9, 7.817], [6.53, 4.688, 8.523], [9.732, 8.34, 13.889], [5.77, 3.114, 12.043], [3.077, 2.262, 8.65], [6.088, 8.315, 7.469], [6.265, 6.781, 6.979], [9.787, 6.015, 10.339], [1.266, 2.308, 12.105], [3.602, 1.123, 5.992], [4.314, 3.47, 12.53], [8.343, 5.433, 6.679], [1.749, 6.509, 8.18], [8.033, 0.956, 10.47], [9.977, 5.702, 13.33], [5.746, 3.326, 8.9], [9.232, 0.88, 9.403], [5.071, 7.594, 10.187], [5.972, 8.356, 9.102], [3.092, 10.142, 5.489], [4.138, 3.494, 8.75], [2.239, 10.206, 15.648], [0.42, 7.91, 21.084], [0.469, 9.662, 23.039], [9.931, 9.403, 18.796], [1.835, 9.66, 21.564], [9.837, 0.364, 14.971], [5.561, 2.334, 15.795], [7.083, 2.653, 21.583], [8.588, 7.886, 19.154], [5.672, 0.908, 21.094], [6.221, 2.693, 17.744], [2.205, 2.805, 19.475], [9.675, 4.404, 22.675], [10.347, 3.511, 14.562], [8.527, 9.657, 23.105], [8.82, 4.532, 19.013], [9.751, 6.348, 18.838], [8.195, 4.403, 21.296], [4.778, 2.641, 19.262], [7.083, 6.154, 21.582], [3.27, 9.658, 23.099], [8.529, 6.157, 23.104], [1.834, 2.659, 21.562], [2.307, 8.034, 17.476], [3.426, 7.883, 19.102], [5.669, 6.443, 15.588], [7.374, 6.07, 19.513], [7.087, 9.655, 21.578], [2.573, 2.384, 15.712], [0.142, 1.136, 17.866], [5.713, 2.653, 23.055], [5.668, 4.403, 21.096], [1.833, 6.16, 21.564], [2.949, 7.91, 21.28], [2.269, 9.703, 19.506], [8.198, 7.905, 21.291], [9.673, 7.906, 22.674], [3.722, 4.496, 19.058], [7.252, 7.857, 17.663], [5.669, 7.899, 21.096], [8.528, 2.653, 23.108], [9.676, 0.907, 22.673], [5.714, 6.152, 23.055], [1.213, 9.834, 17.548], [0.418, 4.408, 21.083], [4.026, 0.671, 19.346], [7.806, 0.95, 17.351], [5.119, 4.328, 17.501], [0.471, 2.659, 23.04], [3.945, 0.867, 16.068], [5.3, 0.847, 17.735], [4.416, 4.407, 22.677], [5.713, 9.656, 23.046], [1.503, 2.719, 17.601], [2.597, 4.426, 17.444], [2.952, 0.908, 21.278], [7.815, 2.619, 19.413], [4.417, 7.906, 22.677], [2.349, 6.113, 19.552], [7.5, 9.789, 19.437], [8.956, 0.748, 18.989], [2.948, 4.412, 21.281], [0.469, 6.157, 23.041], [6.549, 9.739, 17.218], [0.423, 0.913, 21.083], [4.418, 0.906, 22.675], [2.788, 0.907, 17.771], [10.383, 3.844, 18.011], [8.2, 0.906, 21.288], [6.256, 6.035, 17.353], [3.271, 2.658, 23.091], [3.271, 6.16, 23.096], [7.643, 4.383, 17.373], [5.205, 9.753, 15.718], [4.032, 4.341, 15.033], [7.846, 9.267, 15.593], [4.808, 9.336, 18.838], [6.31, 8.509, 14.063], [9.762, 3.526, 12.09], [4.702, 6.421, 18.638], [2.467, 4.246, 11.53], [8.224, 2.157, 15.033], [10.457, 8.738, 16.309], [1.831, 8.007, 14.999], [1.024, 6.037, 17.652], [1.077, 1.474, 14.231], [1.986, 4.74, 13.571], [0.861, 5.996, 15.516]]}, "run_times": ["melt and quench of 2 cells with the learned potential PET-MAD, 64 runs (160 atoms): 1,913 to 5,039 s each on 4 vCPUs (AMD EPYC, Intel Xeon).", "r²SCAN relaxation, 128 runs (160 atoms): 140 to 830 s each on 16 vCPUs (AMD EPYC, Intel Xeon).", "HSE06 single point, 4 runs (160 atoms): 437 to 638 s each on 16 vCPUs (AMD EPYC)."]}